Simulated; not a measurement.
{"formula": "Na3Li(SO4)2·6H2O", "space_group": "R3c", "property": "the elastic constants, and the bulk, shear and Young's moduli", "method": {"name": "small strains, starting from the crystal as relaxed in rev-vdW-DF2", "program": "VASP 6.6.1", "run_in": "rev-vdW-DF2", "as_run": ["VASP strained the relaxed crystal, in rev-vdW-DF2."], "in_general": "The cell is strained slightly along each independent direction, its atoms are relaxed, and the elastic constants are read from the stresses, in the ground state's own method and magnetic order. The moduli are Hill's means for a dense polycrystal at 0 K. They say how a perfect crystal gives at first, and nothing of when it yields or breaks. Our DFT code, VASP or ABINIT gives the forces and stresses, and our own scripts fit the constants to them. Outside our DFT code they also relax the atoms, and they correct VASP's stress for its cutoff."}, "notes": ["VASP strained the relaxed crystal, in rev-vdW-DF2."], "values": {"bulk_modulus_in_GPa": 33, "shear_modulus_in_GPa": 16, "Young's_modulus_in_GPa": 42}, "structure": {"cell": {"a": 8.419, "c": 30.209}, "sites": [["Na", "18b", 0.0286, 0.2627, 0], ["Li", "6a", 0, 0, 0.2607], ["H", "18b", 0.0012, 0.3245, 0.8747], ["H", "18b", 0.0366, 0.4367, 0.4588], ["H", "18b", 0.101, 0.339, 0.4245], ["H", "18b", 0.1495, 0.4576, 0.2398], ["S", "6a", 0, 0, 0.1488], ["S", "6a", 0, 0, 0.3986], ["O", "6a", 0, 0, 0.1973], ["O", "6a", 0, 0, 0.448], ["O", "18b", 0.0641, 0.1905, 0.3816], ["O", "18b", 0.1207, 0.428, 0.208], ["O", "18b", 0.1447, 0.4279, 0.4496], ["O", "18b", 0.1854, 0.4851, 0.2979]], "relaxed_in": "rev-vdW-DF2", "starting_structure": "a calculated one from the Open Quantum Materials Database"}, "notes_on_the_results": {"notes": ["Elastic constants in GPa (atoms relaxed under strains of about 1%, x along a and y in the plane of a and b): C₁₁ = 57.1, C₁₂ = 22.9, C₁₃ = 20.1, C₃₃ = 56.8, C₄₄ = 14.6, C₁₄ = −2.4.", "A polycrystal, by Hill's mean: bulk modulus 33.0 GPa, shear modulus 16.2 GPa, Young's modulus 41.8 GPa, Poisson's ratio 0.29."]}, "run_times": {"this_calculation": ["The learned potential PET-OMat, finite-difference Hessian to precondition DFT's relaxation, 5 runs (64 atoms): 20 to 67 s each on 4 vCPUs (AMD EPYC), summing to 4.7 min.", "VASP, rev-vdW-DF2 relaxation in a fixed cell for the elastic constants, 5 runs (64 atoms, 36 k-points): from 6.5 min (2 steps) to 16 min (4 steps) on 32 vCPUs, summing to 66 min.", "Together these used 36 vCPU-hours."]}}